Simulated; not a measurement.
{"material": "amorphous Zr₀.₈Hf₀.₂O₂ on Si", "family": "amorphous insulators on silicon, germanium and other cubic channels", "design": {"channel": "Si", "host": "Zr", "guest": "Hf", "share": 0.2, "nitrogen": 0}, "what": "one cell of amorphous Zr₀.₈Hf₀.₂O₂", "formula": "Hf7Zr28O70", "method": "Quenched from the melt with the learned potential PET-MAD, which also gave the vibrations, and relaxed with its cell in r²SCAN (our DFT code). The gap with vibrations is from one snapshot, so its difference from the gap at rest is noisy. A gap is at Γ. It passes over one filled level for every 20 anions, and up to as many empty ones that are spread over fewer than ten atoms. The optical permittivity is from r²SCAN in VASP.", "check_against_measurements": {"summary": "This method failed its check, against internal photoemission from one group on 12 channels and photoemission from seven groups on silicon. Between channels, a change in the insulator's conduction edge over the channel's valence edge was 0.68 eV off (root mean square), where 0.5 was allowed and predicting no change gives 0.70. A change of insulator was 0.69 eV off for electrons, against 0.64, and 0.87 for holes, against 0.92. Without silica, both were about twice as far off as predicting no change. Against internal photoemission, the conduction edges of insulators other than silica lay 0.5 eV too low on silicon, on average, and 0.5 eV too high on germanium. Barriers for holes were 0.7 eV too high on average, and Al₂O₃'s and HfO₂'s on silicon 0.9 to 2.3 eV too high. Nine of the alloy channels weren't compared, SiGe among them. The channel's gap, which the barrier for electrons subtracts, is unchecked, as are the density, the permittivity and the bonds.", "properties": {}}, "caveats": ["By our own rule, a cell is partly crystallised if its cations' strongest Bragg peak is over half a perfect crystal's. Glassy ones have 0.15 to 0.4 of it, and some lie between.", "The hybrid's gaps of these glasses can miss those of real films by about 2 eV either way. Silica's is 9.9 eV against a measured 8.9 (Afanas'ev and Stesmans, 2000)."], "quench_ps": 14.1, "partly_crystallised": false, "density_g_cm3": 6.187, "optical_permittivity_zz": 4.575, "gap_ev": {"r2scan": 4.41, "hse06": 5.513, "dielectric_dependent_pbe0": 5.979, "dielectric_dependent_pbe0_with_vibrations": 5.743}, "cations": {"Hf": {"anions_around": 6.714, "median_bond_angstrom": 2.111}, "Zr": {"anions_around": 6.821, "median_bond_angstrom": 2.147}}, "largest_force_left_ev_angstrom": 0.023, "structure_from_learned_potential": {"lattice_angstrom": [[10.982, 0.0, 0.0], [0.0, 10.982, 0.0], [0.0, 0.0, 10.982]], "sites_fractional": [["O", 0.241, 0.3292, 0.9946], ["O", 0.6499, 0.4262, 0.86], ["O", 0.2048, 0.5958, 0.0572], ["O", 0.1914, 0.0105, 0.6697], ["O", 0.4669, 0.4807, 0.0398], ["O", 0.5924, 0.8984, 0.235], ["Zr", 0.7872, 0.0022, 0.4751], ["Zr", 0.0631, 0.3835, 0.8382], ["Zr", 0.4096, 0.3024, 0.0692], ["Zr", 0.7849, 0.3397, 0.9557], ["Zr", 0.9343, 0.2672, 0.3554], ["Hf", 0.3553, 0.6423, 0.4816], ["Zr", 0.1162, 0.3002, 0.1245], ["O", 0.9297, 0.4415, 0.4471], ["O", 0.3374, 0.7327, 0.8343], ["O", 0.4772, 0.1692, 0.2059], ["Zr", 0.3235, 0.949, 0.5239], ["O", 0.5583, 0.7054, 0.5271], ["O", 0.9059, 0.8771, 0.8396], ["Zr", 0.321, 0.2789, 0.3679], ["O", 0.3631, 0.7553, 0.1149], ["O", 0.1927, 0.2405, 0.7685], ["Zr", 0.8153, 0.6343, 0.1748], ["Hf", 0.6019, 0.1053, 0.9569], ["O", 0.2275, 0.6496, 0.2973], ["O", 0.6769, 0.3005, 0.6423], ["O", 0.453, 0.9445, 0.8053], ["O", 0.1695, 0.6517, 0.5251], ["O", 0.6245, 0.1005, 0.4087], ["O", 0.9972, 0.0272, 0.9945], ["Zr", 0.7637, 0.6769, 0.5392], ["Zr", 0.6521, 0.8501, 0.0566], ["O", 0.0068, 0.5686, 0.8841], ["Zr", 0.8476, 0.3958, 0.6125], ["O", 0.3615, 0.7895, 0.6067], ["O", 0.9507, 0.7019, 0.4588], ["O", 0.8881, 0.5941, 0.6599], ["O", 0.0658, 0.3893, 0.2737], ["Zr", 0.1811, 0.6485, 0.8769], ["O", 0.2129, 0.4892, 0.7852], ["O", 0.2444, 0.447, 0.449], ["O", 0.8861, 0.2184, 0.5356], ["O", 0.2467, 0.2315, 0.5411], ["Zr", 0.8824, 0.6977, 0.8115], ["O", 0.4905, 0.9755, 0.0509], ["O", 0.3273, 0.0729, 0.3769], ["O", 0.6942, 0.5077, 0.5745], ["Hf", 0.4265, 0.9827, 0.2385], ["O", 0.724, 0.8429, 0.4378], ["O", 0.9984, 0.6377, 0.2185], ["Hf", 0.8088, 0.0182, 0.7708], ["O", 0.9223, 0.9371, 0.5855], ["O", 0.2602, 0.9372, 0.1785], ["Zr", 0.1461, 0.0417, 0.2915], ["O", 0.0809, 0.7713, 0.7486], ["O", 0.7483, 0.1716, 0.8645], ["O", 0.4302, 0.0703, 0.6147], ["O", 0.2503, 0.0196, 0.9068], ["O", 0.4589, 0.6055, 0.3302], ["O", 0.739, 0.6325, 0.3401], ["Zr", 0.0821, 0.9561, 0.848], ["O", 0.4429, 0.1897, 0.9166], ["O", 0.538, 0.762, 0.9372], ["O", 0.7667, 0.6864, 0.9534], ["O", 0.4815, 0.2977, 0.4388], ["O", 0.8793, 0.3752, 0.795], ["Zr", 0.9041, 0.996, 0.1398], ["Zr", 0.5157, 0.7763, 0.7295], ["Zr", 0.0596, 0.8023, 0.5608], ["Zr", 0.6695, 0.1726, 0.2403], ["O", 0.0111, 0.1577, 0.1981], ["O", 0.6936, 0.0467, 0.6312], ["Hf", 0.6093, 0.5818, 0.9638], ["Zr", 0.5623, 0.186, 0.5609], ["O", 0.6291, 0.2631, 0.0582], ["Zr", 0.269, 0.3905, 0.6327], ["O", 0.8362, 0.0775, 0.3125], ["Zr", 0.367, 0.5801, 0.1701], ["O", 0.0375, 0.9008, 0.2276], ["O", 0.0712, 0.146, 0.4256], ["O", 0.0542, 0.3597, 0.6453], ["Hf", 0.5849, 0.7464, 0.3402], ["O", 0.2388, 0.188, 0.2064], ["O", 0.9774, 0.3218, 0.9983], ["Zr", 0.0746, 0.1697, 0.6131], ["O", 0.8226, 0.8231, 0.1377], ["O", 0.7775, 0.3084, 0.2714], ["O", 0.6166, 0.6779, 0.1433], ["O", 0.5438, 0.6029, 0.7854], ["O", 0.9792, 0.0987, 0.7617], ["O", 0.4343, 0.3018, 0.6938], ["Zr", 0.3374, 0.1203, 0.7742], ["O", 0.4179, 0.8531, 0.3823], ["O", 0.761, 0.4874, 0.0687], ["O", 0.721, 0.7668, 0.702], ["Zr", 0.0694, 0.5587, 0.3848], ["Zr", 0.3588, 0.8696, 0.9581], ["Hf", 0.562, 0.446, 0.6901], ["O", 0.7225, 0.0532, 0.1019], ["O", 0.152, 0.8155, 0.9784], ["O", 0.4064, 0.5198, 0.6055], ["O", 0.3343, 0.3968, 0.2176], ["O", 0.1594, 0.9068, 0.4444], ["O", 0.687, 0.9508, 0.8952], ["Zr", 0.1562, 0.7613, 0.1614]]}, "structure_after_r2scan": {"lattice_angstrom": [[10.984, 0.028, 0.132], [0.028, 10.721, -0.015], [0.132, -0.015, 11.225]], "sites_fractional": [["O", 0.234, 0.3292, 0.0136], ["O", 0.6296, 0.4102, 0.8538], ["O", 0.2321, 0.609, 0.0463], ["O", 0.1974, 0.0153, 0.6952], ["O", 0.4646, 0.4741, 0.0494], ["O", 0.5964, 0.8856, 0.2368], ["Zr", 0.7794, 0.0052, 0.4689], ["Zr", 0.0464, 0.3924, 0.8211], ["Zr", 0.3942, 0.2916, 0.0905], ["Zr", 0.773, 0.3226, 0.9356], ["Zr", 0.9221, 0.2601, 0.3381], ["Hf", 0.4104, 0.68, 0.4992], ["Zr", 0.0929, 0.2506, 0.0907], ["O", 0.9245, 0.4236, 0.4392], ["O", 0.3336, 0.7652, 0.8414], ["O", 0.4723, 0.1545, 0.2159], ["Zr", 0.315, 0.9455, 0.5406], ["O", 0.5969, 0.6776, 0.5019], ["O", 0.9039, 0.8894, 0.8755], ["Zr", 0.2884, 0.2776, 0.3719], ["O", 0.3641, 0.7753, 0.1434], ["O", 0.1826, 0.2577, 0.7818], ["Zr", 0.8315, 0.6157, 0.14], ["Hf", 0.5836, 0.093, 0.9417], ["O", 0.2182, 0.6348, 0.2885], ["O", 0.6677, 0.3023, 0.6156], ["O", 0.4538, 0.9814, 0.837], ["O", 0.2377, 0.756, 0.5459], ["O", 0.621, 0.0992, 0.4054], ["O", 0.0144, 0.0673, 0.0073], ["Zr", 0.7802, 0.6995, 0.5526], ["Zr", 0.6545, 0.8425, 0.0571], ["O", 0.0076, 0.5798, 0.8968], ["Zr", 0.8465, 0.3701, 0.5989], ["O", 0.4434, 0.8202, 0.6243], ["O", 0.999, 0.6809, 0.4445], ["O", 0.9293, 0.6521, 0.655], ["O", 0.0361, 0.3748, 0.2307], ["Zr", 0.1897, 0.6588, 0.8795], ["O", 0.1949, 0.5072, 0.7626], ["O", 0.2057, 0.44, 0.455], ["O", 0.8814, 0.1838, 0.5136], ["O", 0.2492, 0.221, 0.5656], ["Zr", 0.8952, 0.7087, 0.8234], ["O", 0.4924, 0.9757, 0.063], ["O", 0.3176, 0.0635, 0.3854], ["O", 0.7296, 0.5217, 0.6088], ["Hf", 0.4213, 0.9623, 0.2495], ["O", 0.7451, 0.8308, 0.4211], ["O", 0.0085, 0.6287, 0.1884], ["Hf", 0.7998, 0.9936, 0.7557], ["O", 0.895, 0.9041, 0.5887], ["O", 0.2501, 0.9515, 0.1809], ["Zr", 0.1412, 0.0379, 0.3075], ["O", 0.0819, 0.7875, 0.765], ["O", 0.7355, 0.1532, 0.8464], ["O", 0.4234, 0.0691, 0.6258], ["O", 0.2429, 0.0384, 0.9227], ["O", 0.4656, 0.6196, 0.3304], ["O", 0.7748, 0.6106, 0.3075], ["Zr", 0.0821, 0.9724, 0.8551], ["O", 0.4338, 0.2033, 0.9256], ["O", 0.5219, 0.7552, 0.9588], ["O", 0.7582, 0.6819, 0.9476], ["O", 0.4473, 0.297, 0.4504], ["O", 0.8629, 0.3938, 0.7825], ["Zr", 0.9083, 0.9839, 0.136], ["Zr", 0.5382, 0.808, 0.7751], ["Zr", 0.0583, 0.7904, 0.5744], ["Zr", 0.6625, 0.1521, 0.2231], ["O", 0.0068, 0.134, 0.2152], ["O", 0.6831, 0.0385, 0.6237], ["Hf", 0.6019, 0.568, 0.961], ["Zr", 0.5445, 0.184, 0.5498], ["O", 0.6271, 0.2426, 0.0527], ["Zr", 0.2712, 0.3963, 0.6293], ["O", 0.8221, 0.0568, 0.2958], ["Zr", 0.3736, 0.5817, 0.179], ["O", 0.0348, 0.8916, 0.2398], ["O", 0.0975, 0.1975, 0.4115], ["O", 0.0335, 0.3398, 0.6398], ["Hf", 0.6261, 0.7184, 0.3208], ["O", 0.234, 0.1952, 0.2067], ["O", 0.9643, 0.317, 0.9721], ["Zr", 0.0797, 0.1522, 0.599], ["O", 0.8293, 0.8094, 0.1257], ["O", 0.7628, 0.2947, 0.2621], ["O", 0.6248, 0.6628, 0.138], ["O", 0.5505, 0.6139, 0.7858], ["O", 0.9693, 0.0832, 0.7446], ["O", 0.4311, 0.3096, 0.7012], ["Zr", 0.3329, 0.1401, 0.7816], ["O", 0.4126, 0.8523, 0.3993], ["O", 0.754, 0.4705, 0.0453], ["O", 0.728, 0.7844, 0.7105], ["Zr", 0.0658, 0.5345, 0.3479], ["Zr", 0.3474, 0.8877, 0.9789], ["Hf", 0.5664, 0.4547, 0.6881], ["O", 0.7308, 0.0328, 0.081], ["O", 0.1453, 0.8249, 0.9884], ["O", 0.4106, 0.5249, 0.602], ["O", 0.3452, 0.4024, 0.2389], ["O", 0.1207, 0.9635, 0.4854], ["O", 0.6659, 0.9261, 0.879], ["Zr", 0.1562, 0.76, 0.1634]]}, "run_times": ["r²SCAN and HSE06 on the channel's crystal in our DFT code (8 atoms): 26 s on 16 vCPUs (Intel Xeon).", "melt, quench and vibrations of the glass with PET-MAD, 6 runs (105 atoms): 776 to 2,480 s each on 4 vCPUs (AMD EPYC, Intel Xeon).", "r²SCAN relaxation of the glass in our DFT code, 6 runs (105 atoms): 126 to 591 s each on 16 vCPUs (AMD EPYC, Intel Xeon).", "levels of the glass in our DFT code, once with HSE06 and twice with dielectric-dependent PBE0, 6 runs (105 atoms): 230 to 538 s each on 16 vCPUs (AMD EPYC, Intel Xeon).", "melt and quench of the insulator on the channel with PET-MAD, 10 runs (209 atoms): 1,009 to 3,048 s each on 16 vCPUs (AMD EPYC).", "r²SCAN relaxation of the stack in our DFT code, 10 runs (209 atoms): 122 to 432 s each on 16 vCPUs (AMD EPYC, Intel Xeon)."]}